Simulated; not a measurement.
{"formula": "Sr2Pt2Zn", "space_group": "Immm", "property": "plasma frequency and Fermi velocity", "method": {"name": "r²SCAN", "program": "The DFT code and BoltzTraP2 26.3.1", "known_error": "In our tests on 28 metals, its plasma frequencies missed the measured ones by 13% in the median and were mostly too high, most of all in the magnets Fe and FeSn, at 1.7 and 2.6 times the measured."}, "notes": ["BoltzTraP2 interpolated the bands from 298 irreducible k-points. The sums over the Fermi surface are at 300 K, without spin–orbit coupling. The plasma frequency is Drude's, unscreened. All electrons are taken to have one mean free path λ, which isn't calculated. Correlations that make electrons heavier are left out."], "values": {"plasma_frequency_eV": 4.71, "rms_fermi_velocity_1e5_m_per_s": 6.72, "resistivity_times_mean_free_path_1e-16_ohm_m2": 15.7, "lowest_plasma_frequency_eV": 3.73, "highest_plasma_frequency_eV": 5.44, "resistivity_times_mean_free_path_along_best_axis_1e-16_ohm_m2": 12.0, "resistivity_times_mean_free_path_along_worst_axis_1e-16_ohm_m2": 23.5}, "structure": {"cell": {"a": 4.355, "b": 5.769, "c": 9.314}, "sites": [["Sr", "4i", 0, 0, 0.3053], ["Pt", "4g", 0, 0.2511, 0], ["Zn", "2b", 0, 0.5, 0.5]], "relaxed_in": "r²SCAN", "starting_structure": "a calculated one from the Alexandria database"}, "ground_state": {"method": "r²SCAN", "program": "dft", "energy_above_hull_meV_per_atom": 0, "magnetic_order": "none"}, "notes_on_the_results": {"notes": ["The plasma frequency is 5.44 eV along a, 4.82 along b and 3.73 along c, with a root mean square of 4.71. On their own k-mesh, these sums have 0.44 states per eV and atom at the Fermi level.", "The resistivity times λ is 12.0 × 10⁻¹⁶ Ω m² along a, 15.2 along b and 23.5 along c, with a harmonic mean of 15.7."]}, "run_times": {"this_property": ["r²SCAN single point with band energies, 3 runs (5 atoms, 432 k-points): from 15 s (bands at 136 k-points) to 22 s (bands at 320 k-points) on 4 vCPUs (AMD EPYC), summing to 59 s.", "BoltzTraP2, band interpolation and Boltzmann transport, 2 runs (5 atoms, 4 bands): 8 s (136 irreducible k-points) and 8 s (298 irreducible k-points) on 4 vCPUs (Intel Xeon).", "Together these used 5.0 vCPU-minutes."]}}